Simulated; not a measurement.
{"formula": "SnS2", "space_group": "P-3m1", "property": "point defect", "of": {"defect": "Sb on Sn's site"}, "method": {"name": "r²SCAN+rVV10 supercell at one k-point, searched from several starting structures in PBEsol, corrected for its size, and set against HSE06's band edges", "program": "VASP 6.6.1, with our DFT code for the band edges and the permittivity, and pydefect 0.10.1 for the correction", "known_error": "Twenty donors' levels were 0.15 eV from measured ones on average, but the seven deeper than 0.1 eV were 0.4 off and the worst 1.4; formation energies were 0.5 eV off for Schottky and Frenkel pairs, nearly all in halides, and a like calculation of neutral oxygen vacancies was 0.8 eV off."}, "notes": ["Charges from +1 to −1 were calculated, in a supercell of 54 atoms whose images lie 11.0 Å apart. There, at one mean-value k-point, away from Γ, VASP relaxed seven defect structures with PBEsol, and then, with r²SCAN+rVV10, the best at each charge that the defect held. A relaxation stops, often at its first step in the second functional, once it is predicted to gain under 4 meV more in the first or 8 meV in the second, and that gain is counted. One that runs out of steps may have up to 50 meV left. The size correction (after Kumagai and Oba) uses a static permittivity of 5.6 to 17.0 by axis.", "Only the nearest neighbours are listed, so longer bonds may be left out.", "The remaining notes are on the crystal's structure and ground state.", "The gap in r²SCAN+rVV10 is typically 20 to 30% too narrow, by our tests."], "values": {"host_band_gap_eV": 2.32, "stable_charges": [1, 0, -1], "transition_levels": [{"charges": "+1/0", "above_valence_band_eV": 1.45, "below_conduction_band_eV": 0.87}, {"charges": "0/-1", "above_valence_band_eV": 1.82, "below_conduction_band_eV": 0.5}], "formation_energy_with_fermi_level_at_valence_band_top_eV": {"+1": -0.97, "0": 0.47, "-1": 2.29}, "formation_energy_with_fermi_level_in_mid_gap_eV": 0.19, "growth_for_these_energies": {"favours_the_defect": "most", "chemical_potentials_from_elements_at_0_K_eV": {"Sb": -0.8, "Sn": -1.56}, "in_equilibrium_with": ["elemental S", "solid Sb₂S₃ from the Materials Project"]}, "unpaired_electrons": {"+1": 0, "0": 1, "-1": 0}, "capture_of_a_carrier": {"charge_before": 0, "captures": "hole", "zero_phonon_line_eV": 1.45, "relaxation_energy_eV": 0.4, "mean_phonon_energy_meV": 32, "huang_rhys_factor": 12.3, "classical_barrier_to_nonradiative_capture_eV": 0.7, "emission_peak_if_radiative_eV": 1.05, "emission_width_at_300_K_eV": 0.36}}, "structure": {"cell": {"a": 3.661, "c": 5.965}, "sites": [["Sn", "1a", 0, 0, 0], ["S", "2d", "1/3", "2/3", 0.2455]], "relaxed_in": "r²SCAN+rVV10", "starting_structure": "a measured one from the Crystallography Open Database"}, "ground_state": {"method": "r²SCAN+rVV10", "program": "our DFT code", "energy_above_hull_meV_per_atom": 0, "magnetic_order": "none"}, "notes_on_the_results": {"notes": ["Aligned by the mean electrostatic potential, HSE06's valence-band top lies 0.39 eV below r²SCAN+rVV10's, and its conduction-band bottom 0.19 eV above r²SCAN+rVV10's, whose gap is 1.74 eV with the supercell's settings. These values leave out spin–orbit coupling, which hardly changes the ground state's gap. Unless it is said below, a deep level stays put while those edges move, so its depth changes by that edge's shift.", "At a charge of +1, it has 6 S at 2.54 Å, where Sn had 6 S at 2.57 Å. At a charge of 0, with one unpaired electron and 90% of the atoms' spin on one Sb and six S, it has 6 S at 2.62 Å, where Sn had 6 S at 2.57 Å. At a charge of −1, it has 6 S at 2.71 Å, where Sn had 6 S at 2.57 Å.", "At a charge of 0 the defect can capture a hole from the valence-band top, which frees 1.45 eV. The atoms then move, by 1.6 amu^½ Å in mass-weighted distance, and give 0.40 eV to phonons, so the emission peaks at 1.05 eV. Of that relaxation, 0.13 eV is the correction for the cell's size, mostly for the ions' polarisation beyond it. The motion and its forces are only those within the cell. By the forces that set off that motion, the phonons' mean energy is 32 meV, and so the Huang–Rhys factor is 12. That makes the band 0.27 eV wide at half its height in the cold, and 0.36 eV at 300 K. The two states' parabolas cross 0.70 eV up, which is the classical barrier to capture without light. Any error in HSE06's gap passes into these energies. Stiff modes rule the phonons' mean energy, so the Huang–Rhys factor is a lower bound. In our tests in GaN, this method's emission peaks were 0.15 to 0.9 eV too low.", "With the Fermi level less than 0.97 eV above the valence-band top, or less than 0.03 eV below the conduction-band bottom, its energy is below zero, so it would form until it had pushed the Fermi level back."]}, "run_times": {"this_property": ["Our DFT code, r²SCAN single point, 2 runs (3 atoms): 3 s (196 k-points) and 4 s (700 k-points) on 4 vCPUs.", "Our DFT code, r²SCAN single point with band energies, 4 runs (3 atoms): from 3 s (196 k-points, bands at 32 k-points) to 7 s (288 k-points, bands at 4 k-points) on 4 vCPUs, summing to 18 s.", "Our DFT code, HSE06 single point with band energies (3 atoms, 196 k-points, bands at 3 k-points): 13 s on 16 vCPUs (AMD EPYC).", "Our DFT code, r²SCAN DFPT Γ-point phonons, permittivity and Born charges with their ground state (3 atoms, 243 k-points, further k-points of its own for the field's response): 20 s on 4 vCPUs (AMD EPYC).", "pydefect, finite-size charge corrections, 9 runs: 2 s each on 4 vCPUs (AMD EPYC), summing to 18 s.", "Its runs, timed or not, include those on the perfect crystal, and any on an element, but not those behind its hull of competing phases."]}}